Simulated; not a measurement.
{"formula": "YAsTe", "space_group": "Pnma", "property": "dielectric response", "method": {"name": "r²SCAN perturbation theory for the field, and r²SCAN+rVV10 finite displacements for the vibrations, at 0 K", "program": "dft", "known_error": "In our tests against measurements, in r²SCAN, electronic permittivities of main-group and closed-shell compounds were typically 4% too high (65 crystals), and static ones from 20 to 40 were 16% off (20, mostly measured at room temperature)."}, "notes": ["In our tests on crystals that have gaps under 1.5 eV and no Pb or Bi, the electronic permittivity was up to 40% off.", "The indices and the reflectance, at normal incidence, hold well below the gap and above the vibrations, and the polarisability is by Clausius and Mossotti's relation. A single permittivity is a mean over directions, and the single index and the reflectance follow from the mean electronic permittivity. The principal indices are listed lowest first, and the birefringence is their spread.", "Tensors have x along a and y in the plane of a and b, and a Born tensor is that of the atom at its site's listed position, with a row for each direction of the field.", "The listed frequencies are harmonic, at Γ and transverse, with each degenerate set given once. Stability away from Γ wasn't calculated.", "The values leave out spin–orbit coupling."], "caution": "Some of these results are doubtful; see the notes after them.", "structure": {"cell": {"a": 7.527, "b": 4.043, "c": 9.901}, "sites": [["Y", "4c", 0.2308, 0.25, 0.1587], ["As", "4c", 0.096, 0.25, 0.4607], ["Te", "4c", 0.085, 0.25, 0.8516]], "relaxed_in": "r²SCAN+rVV10", "starting_structure": "a calculated one, made by putting other elements into a structure from the Materials Project or the Crystallography Open Database and relaxing it with the learned potential PET-OMat"}, "values": {"static_permittivity": 24.4, "electronic_permittivity": 18.0, "ionic_permittivity": 6.37, "refractive_index": 4.25, "principal_refractive_indices": [3.905, 4.278, 4.536], "birefringence": 0.631, "reflectance_below_the_gap": 0.383, "electronic_polarisability_Å3_per_formula_unit": 15.3, "static_permittivity_tensor": [[27.2, 0, 0], [0, 26.2, 0], [0, 0, 19.8]], "electronic_permittivity_tensor": [[18.3, 0, 0], [0, 20.6, 0], [0, 0, 15.2]], "born_charges_e": [{"site": "Y", "mean": 3.56, "tensor": [[3.84, 0, -1.03], [0, 3.34, 0], [0.04, 0, 3.5]]}, {"site": "As", "mean": -0.63, "tensor": [[-0.35, 0, -0.75], [0, 0.01, 0], [-1.05, 0, -1.54]]}, {"site": "Te", "mean": -2.93, "tensor": [[-3.48, 0, 0.16], [0, -3.35, 0], [-0.27, 0, -1.96]]}], "infrared_active_frequencies_cm-1": [76, 87, 98, 104, 114, 119, 127, 158, 164, 170, 186, 188], "permittivity_that_each_adds": [0.0, 0.93, 0.04, 0.06, 0.0, 0.39, 0.04, 1.82, 0.82, 0.99, 0.76, 0.5], "other_optical_frequencies_cm-1": [73, 79, 83, 95, 106, 111, 119, 124, 126, 133, 144, 157, 158, 161, 171, 172, 172, 190, 195, 226, 231], "highest_polar_longitudinal_frequency_cm-1": 204}, "ground_state": {"method": "r²SCAN+rVV10", "program": "dft", "energy_above_hull_meV_per_atom": 0, "magnetic_order": "none"}, "notes_on_the_results": {"notes": ["The least direct gap is only 0.38 eV in r²SCAN+rVV10, whose gaps are usually too narrow, so the electronic permittivity and the figures that grow with it may be too large. In our tests r²SCAN's ε∞ was 7% above measurement in GaAs, but 29% in Cu₂O, whose band edge has d states.", "Of the 6.37 that the ions add to the mean permittivity, 1.82 comes from the vibration at 158 cm⁻¹ (kinetic energy 64% Y and 35% Te), 0.99 from that at 170 cm⁻¹ (75% Y and 23% Te) and 0.93 from that at 87 cm⁻¹ (59% As, 24% Te and 18% Y). The polar vibrations' mean frequency, weighted by what each adds and taken over inverse squares, is 137 cm⁻¹.", "The lowest optical vibration's kinetic energy is 57% Te and 42% Y, and the highest one's 91% As.", "The structure's symmetry forbids piezoelectricity.", "The remaining notes are on the crystal's structure and ground state.", "In r²SCAN+rVV10, a gap as narrow as this crystal's is often half the real one, or less."]}, "run_times": {"this_property": ["r²SCAN+rVV10 finite-difference Γ-point phonons with their ground state (12 atoms, 126 k-points): 74 s on 16 vCPUs (AMD EPYC).", "r²SCAN DFPT permittivity and Born charges with their ground state (12 atoms, 126 k-points, 350-point k-mesh for the density and further k-points of its own for the field's response): 3.5 min on 16 vCPUs (Intel Xeon).", "Together these used 76 vCPU-minutes."]}}